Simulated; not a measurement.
{"formula": "Y2MgIrO6", "space_group": "P2_1/c", "property": "band gap", "method": {"name": "HSE06, without phonons or spin–orbit coupling", "program": "The DFT code (and the DFT code for the ground state's spin–orbit coupling)", "known_error": "In our one test on a magnet of a 4d or 5d metal HSE06's gap was about 2 eV wider than the measured one, and in 44 magnetic insulators of 3d metals it missed by 0.7 eV on average."}, "notes": ["Whether the gap is direct is judged in the zone of the magnetic cell, which is twice as large as the crystal's primitive cell and folds its bands.", "HSE06 with spin–orbit coupling isn't set up here for magnets.", "Spin–orbit coupling, which is left out, may change this gap.", "An atomic sphere holds only a third to three quarters of a 4d or 5d ion's spin.", "The remaining notes are on the crystal's structure and ground state.", "The ground state's two gaps alone don't show whether spin–orbit coupling has inverted the bands.", "The magnetic orders were compared without spin–orbit coupling, which is strong on Ir, and can change which is lowest.", "r²SCAN can choose the wrong magnetic order, or give one to a crystal that really has none."], "caution": "Some of these results are doubtful; see the notes after them.", "values": {"band_gap_eV": 1.54, "gap_type": "direct", "least_direct_gap_eV": 1.54, "band_gap_with_spin_orbit_eV": null, "sizes_of_the_largest_moments_within_atomic_spheres_μB": {"Ir": 0.51}}, "structure": {"cell": {"a": 5.299, "b": 5.675, "c": 9.278, "beta": 124.97}, "sites": [["Y", "4e", 0.2726, 0.0747, 0.7473], ["Mg", "2a", 0, 0, 0], ["Ir", "2d", 0.5, 0, 0.5], ["O", "4e", 0.1337, 0.0417, 0.2533], ["O", "4e", 0.2463, 0.6968, 0.0606], ["O", "4e", 0.3789, 0.1999, 0.0601]], "relaxed_in": "r²SCAN", "starting_structure": "a guess, made by putting other elements into another crystal's structure, and relaxing or resizing it with learned potentials"}, "ground_state": {"method": "r²SCAN", "program": "The DFT code, and the DFT code for spin–orbit coupling, in r²SCAN's locally collinear form", "energy_above_hull_meV_per_atom": 31, "band_gap_eV": 0.31, "band_gap_with_spin_orbit_eV": 0.44, "magnetic_order": "antiferromagnetic"}, "notes_on_the_results": {"notes": ["HSE06 can hold up moments and open a false gap in a compound of a 4d or 5d metal that is really a metal, as many ruthenates and molybdates are.", "The remaining notes are on the crystal's structure and ground state.", "Spin–orbit coupling takes the ground state's largest spin moment from 0.46 to 0.14 μB.", "The two runs' gaps are 0.44 eV with the coupling and 0.33 eV without it. The gap with the coupling is given as it stands, so its difference from the ground state's own gap includes the change of PAW data. With the coupling, single spins ended up to 52° from their starting order and axis, so its changes include that.", "With spin–orbit coupling, Ir's spin density can point many ways within each atom, and r²SCAN has no unique form for that. The run with it takes the locally collinear form, which follows the spin's direction at each point. The gap and Ir's spin can depend strongly on that choice, and on the code. The projected form, which is the DFT code's default and takes only the spin along one axis, tends to give narrower gaps, and the multicollinear form wider ones. None is known to be the most accurate."]}, "run_times": {"this_property": ["HSE06 single point with band energies (40 atoms, 18 k-points, bands at 8 k-points, spin-polarised): 2.2 min on 32 vCPUs (AMD EPYC)."]}}